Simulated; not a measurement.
{"formula": "BaY2O4", "space_group": "Pnma", "property": "point defect", "of": {"defect": "Ba on Y's site", "site": ["Y", "4c", 0.0735, 0.25, 0.3889]}, "method": {"name": "r²SCAN supercell at one k-point, searched from several starting structures in PBEsol, relaxed in VASP, given its energies by single points in our DFT code, corrected for its size, and set against HSE06's band edges, with VASP's changes of energy in a larger supercell of 168 atoms", "program": "VASP 6.6.1 for the supercells' structures, with our DFT code for their energies, our DFT code for the band edges and the permittivity, and pydefect 0.10.1 for the correction", "known_error": "This sort of defect wasn't checked systematically, but donors' levels deeper than 0.1 eV were 0.4 eV from measured ones on average, and anion vacancies' 0.6 eV, and localised holes were up to 0.8 eV too deep; formation energies were 0.5 eV off for Schottky and Frenkel pairs, nearly all in halides, and a like calculation of neutral oxygen vacancies was 0.8 eV off; those tests had no larger supercell. All those tests but the oxygen vacancies' had VASP's energies for the supercells, and not our DFT code's. The cells weren't relaxed again in our DFT code, which would usually change the energies only slightly. A capture's relaxation and emission peak are more sensitive to that."}, "notes": ["The remaining notes are on the crystal's structure and ground state.", "The gap in r²SCAN is typically 20 to 30% too narrow, by our tests."], "caution": "Some of these results are doubtful; see the notes after them.", "values": {"host_band_gap_eV": 4.84, "stable_charges": null, "transition_levels": [{"charges": "+1/0", "above_valence_band_eV": null, "below_conduction_band_eV": null}, {"charges": "0/-1", "above_valence_band_eV": 1.06, "below_conduction_band_eV": 3.77, "kind": "hole localised at the defect"}], "formation_energy_with_fermi_level_at_valence_band_top_eV": {"+3": 2.04, "+1": null, "0": 1.54, "-1": 2.61}, "formation_energy_with_fermi_level_in_mid_gap_eV": 0.19, "growth_for_these_energies": {"favours_the_defect": "most", "chemical_potentials_from_elements_at_0_K_eV": {"Ba": -4.42, "Y": -8.14}, "in_equilibrium_with": ["O₂ gas at 1000 K and 1 bar", "solid BaO from the Materials Project"]}, "opposite_growth": {"chemical_potentials_from_elements_at_0_K_eV": {"Ba": 0.0, "Y": -1.07}, "in_equilibrium_with": ["elemental Ba", "solid Y₂O₃ from the Materials Project"], "adds_to_formation_energy_eV": 2.65}, "unpaired_electrons": {"+1": null, "0": 1, "-1": 0}, "capture_of_a_carrier": {"charge_before": 0, "captures": "electron", "zero_phonon_line_eV": 3.77, "relaxation_energy_eV": 0.83, "mean_phonon_energy_meV": 48, "huang_rhys_factor": 17.2, "classical_barrier_to_nonradiative_capture_eV": 2.62, "emission_peak_if_radiative_eV": 2.95, "emission_width_at_300_K_eV": 0.55}}, "structure": {"cell": {"a": 10.412, "b": 3.455, "c": 12.127}, "sites": [["Ba", "4c", 0.2468, 0.25, 0.1491], ["Y", "4c", 0.0735, 0.25, 0.3889], ["Y", "4c", 0.078, 0.25, 0.8911], ["O", "4c", 0.0709, 0.25, 0.5742], ["O", "4c", 0.2906, 0.25, 0.8405], ["O", "4c", 0.384, 0.25, 0.5183], ["O", "4c", 0.4813, 0.25, 0.283]], "relaxed_in": "r²SCAN", "starting_structure": "a calculated one from the Materials Project"}, "ground_state": {"method": "r²SCAN", "program": "our DFT code", "energy_above_hull_meV_per_atom": 0, "magnetic_order": "none"}, "notes_on_the_results": {"notes": ["Charges from +3 to −1 were calculated, in a supercell of 84 atoms whose images lie 10.4 Å apart. There, at one mean-value k-point, away from Γ, VASP relaxed 82 defect structures with PBEsol, and then, with r²SCAN, the best at each charge that the defect held. A relaxation stops, often at its first step in the second functional, once it is predicted to gain under 4 meV more in the first or 8 meV in the second, and that gain is counted. One that runs out of steps may have up to 50 meV left. The size correction (after Kumagai and Oba) uses a static permittivity of 17.5 to 18.7 by axis. Each of two sites of Y had its own search through the charges. The numbers here are for the site Y1, on which the defect costs least in r²SCAN, to within 0.05 eV, at a charge of 0.", "Aligned by the mean electrostatic potential, HSE06's valence-band top lies 0.76 eV below r²SCAN's, and its conduction-band bottom 0.27 eV above r²SCAN's, whose gap is 3.81 eV with the supercell's settings. Unless it is said below, a deep level stays put while those edges move, so its depth changes by that edge's shift.", "The formation energies and levels are from single points in our DFT code with r²SCAN, at the same k-point, on the structures that VASP relaxed: the perfect cell's and the defect's at charges of +3, +2, +1, 0 and −1, and also as the trapped hole distorts it. The elements' energies are our DFT code's too, as the chemical potentials are. The structures, the spins, the orbitals that decide which states count, the changes in the larger supercell and the relaxation that follows a capture are VASP's. So are r²SCAN's own gap and band edges above, and the energy by which the perfect crystal traps a carrier, which therefore compares only roughly with the energies here. Any other structure's energy is VASP's, plus the two codes' difference at the nearest of those charges.", "With r²SCAN, VASP also relaxed the states that are stable or nearly so in a larger supercell, of 168 atoms whose images lie 14.7 Å apart, and corrected them likewise. That changed their energies by −0.02 eV at +2, −0.04 eV at +1, −0.04 eV at 0, −0.05 eV at 0 with the hole trapped and −0.04 eV at −1. The results include those changes, while the structures, the relaxation that follows a capture and any other state's energy are the first cell's.", "The level (+1/0) isn't settled, since if the localised hole comes out too deep, it comes out too near the valence band. At the level (0/−1) the hole is localised on a single O (one with 3 Ba and 2 Y neighbours). Its energy is taken from the orbital that it empties, in the distorted cell with that orbital filled, since r²SCAN would spread it out, and moves with the valence-band top from r²SCAN to HSE06.", "At a charge of −1, it has 6 O at 2.52 to 2.69 Å, where Y had 6 O at 2.25 to 2.33 Å, and lies 0.3 Å off the site. At a charge of +1, it has 7 O at 2.46 to 2.91 Å, where Y had 6 O at 2.25 to 2.33 Å, and lies 0.6 Å off the site, and one O atom has moved 1.1 Å off its site, and two O have formed a bond of 1.51 Å. At a charge of 0 the defect has the localised hole. 62% of its orbital is on one O, with 15% in all on two more O and 8% on one Ba nearby. The first O's 2 bonds to Y, of 2.28 Å, lengthen by 0.11 Å, and its 3 bonds to Ba, of 2.52 to 2.71 Å, lengthen by 0.03 Å.", "At a charge of 0 the defect can capture an electron from the conduction-band bottom, which frees 3.77 eV. The atoms then move, by 2.3 amu^½ Å in mass-weighted distance, and give 0.83 eV to phonons, so the emission peaks at 2.95 eV. Of that relaxation, 0.31 eV is the correction for the cell's size, mostly for the ions' polarisation beyond it. The motion and its forces are only those within the cell. By the forces that set off that motion, the phonons' mean energy is 48 meV, and so the Huang–Rhys factor is 17. That makes the band 0.47 eV wide at half its height in the cold, and 0.55 eV at 300 K. The two states' parabolas cross 2.6 eV up, which is the classical barrier to capture without light. Any error in HSE06's gap passes into these energies. Stiff modes rule the phonons' mean energy, so the Huang–Rhys factor is a lower bound. In our tests in GaN, this method's emission peaks were 0.15 to 0.9 eV too low.", "The levels on the other site are only for information, and are from r²SCAN's energies in the first supercell, counted from HSE06's valence-band top. On Y2 it costs 0.35 eV more in mid-gap.", "By this method a hole also traps itself in the perfect crystal, by 0.46 eV, so no more than the rest of its depth binds it to the defect.", "O₂ is taken as no richer than at 1000 K and 1 bar, and all else is at 0 K. With the Fermi level less than 2.23 eV below the conduction-band bottom its energy is below zero, so it would form until it had pushed the Fermi level back.", "At a charge of +3, where it isn't stable, the last carriers may be the band's own, which only so small a cell holds near the defect. This Ba has no valence electron left to give once the defect's charge is −1, so at +1 the further holes are on the host's atoms. Only the nearest neighbours are listed, so longer bonds may be left out. An element's sites are numbered in the order in which the structure lists them. HSE06 often makes so wide a gap too narrow, by a few tenths of an eV or, in the widest, by over 2 eV, so levels may lie further from one edge or both than is given, and one just inside the true gap may be missed. The edges' error also passes into the formation energies of charged states, and of those with a shallow or localised carrier.", "With two or more holes, this defect may have a lower structure than the search found, since two O atoms can then bond, and not every pair was tried. So the values that this is likeliest to change aren't given, and the others are for the structures that were found.", "The remaining notes are on the crystal's structure and ground state.", "Learned potentials relaxed some other structures of this formula and put them higher, and DFT didn't calculate them, so one may still be lower."]}, "run_times": {"this_property": ["Our DFT code, r²SCAN single point (28 atoms, 24 k-points): 22 s on 4 vCPUs (Intel Xeon 6975P-C).", "Our DFT code, HSE06 single point with band energies (28 atoms, 12 k-points, bands at 4 k-points): 2.0 min on 16 vCPUs (AMD EPYC).", "Our DFT code, r²SCAN single point with band energies (28 atoms, 48 k-points, bands at 4 k-points): 22 s on 4 vCPUs (Intel Xeon 6975P-C).", "Our DFT code, r²SCAN DFPT Γ-point phonons, permittivity and Born charges with their ground state (28 atoms, 24 k-points, further k-points of its own for the field's response): 56 s on 16 vCPUs (AMD EPYC).", "pydefect, finite-size charge corrections, 103 runs: 2 to 7 s each on 4 vCPUs, summing to 4.5 min.", "Our DFT code, r²SCAN single point, 7 runs (84 atoms, 1 k-point): from 30 s (charged cell) to 1.7 min (spin-polarised, charged cell) on 4 vCPUs (Intel Xeon), summing to 6.3 min.", "Our DFT code, r²SCAN single point with band energies (28 atoms, 48 k-points, bands at 13 k-points): 39 s on 4 vCPUs (Intel Xeon).", "Its runs, timed or not, include those on the perfect crystal, and any on an element, but not those behind its hull of competing phases."]}}